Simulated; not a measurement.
{"formula": "C14H10Cl2N2O", "space_group": "P-1", "property": "band gap", "method": {"name": "HSE06, without phonons or spin–orbit coupling, but for the values that name the coupling", "program": "dft", "known_error": ""}, "notes": ["Coordinates of k are in the reciprocal axes of the conventional cell."], "values": {"band_gap_eV": 3.78, "gap_type": "direct", "valence_top_at": "zone-boundary point k = (0.5, 0, 0)", "conduction_bottom_at": "zone-boundary point k = (0.5, 0, 0)", "least_direct_gap_eV": 3.78, "band_gap_with_spin_orbit_eV": 3.78}, "structure": {"cell": {"a": 7.68, "b": 9.11, "c": 9.741, "alpha": 102.77, "beta": 91.03, "gamma": 102.98}, "sites": [["C", "2i", 0.0162, 0.1739, 0.1881], ["C", "2i", 0.0146, 0.6819, 0.7506], ["C", "2i", 0.0571, 0.9543, 0.759], ["C", "2i", 0.1167, 0.6659, 0.6338], ["C", "2i", 0.1605, 0.9383, 0.6423], ["C", "2i", 0.1868, 0.7925, 0.5777], ["C", "2i", 0.3289, 0.3103, 0.9165], ["C", "2i", 0.3324, 0.1879, 0.6597], ["C", "2i", 0.3926, 0.3443, 0.0565], ["C", "2i", 0.3973, 0.2143, 0.8101], ["C", "2i", 0.4043, 0.3207, 0.5907], ["C", "2i", 0.4013, 0.8196, 0.0098], ["C", "2i", 0.4657, 0.8487, 0.1496], ["C", "2i", 0.4726, 0.7224, 0.9074], ["H", "2i", 0.0428, 0.4177, 0.2075], ["H", "2i", 0.03, 0.0659, 0.8045], ["H", "2i", 0.0987, 0.1607, 0.0991], ["H", "2i", 0.141, 0.5538, 0.5852], ["H", "2i", 0.2117, 0.2299, 0.4306], ["H", "2i", 0.2643, 0.7804, 0.4857], ["H", "2i", 0.2951, 0.8707, 0.9823], ["H", "2i", 0.3408, 0.4233, 0.1359], ["H", "2i", 0.3619, 0.405, 0.4194], ["H", "2i", 0.4215, 0.6969, 0.7983], ["O", "2i", 0.4624, 0.5781, 0.3524], ["N", "2i", 0.2318, 0.0649, 0.5843], ["N", "2i", 0.318, 0.3181, 0.4705], ["Cl", "2i", 0.1539, 0.3871, 0.8716], ["Cl", "2i", 0.3713, 0.9636, 0.2789]], "relaxed_in": "r²SCAN+rVV10", "starting_structure": "a measured one from the Crystallography Open Database"}, "ground_state": {"method": "r²SCAN+rVV10", "program": "dft", "energy_above_hull_meV_per_atom": 317, "band_gap_eV": 2.87, "magnetic_order": "none"}, "notes_on_the_results": {"notes": ["The valence bands are as high at the zone-boundary point k = (0.5, −0.5, 0), to within 0.01 eV.", "Spin–orbit coupling doesn't change the gap in r²SCAN on this structure, and so is taken not to change HSE06's.", "The remaining notes are on the crystal's structure and ground state.", "Its volume ends 6% smaller than in the measured structure from which it began. The calculation leaves out thermal and zero-point expansion."]}, "run_times": {"this_property": ["HSE06 single point with band energies (58 atoms, 18 k-points, bands at 6 k-points): 22 s on 32 vCPUs (AMD EPYC).", "r²SCAN single point, 2 runs (58 atoms): 7 s (18 k-points) and 29 s (60 k-points) on 16 vCPUs.", "r²SCAN single point with band energies, 2 runs (58 atoms, 18 k-points): 11 s (bands at 56 k-points) and 34 s (bands at 80 k-points) on 16 vCPUs.", "r²SCAN+SOC single point with band energies (58 atoms, 18 k-points, with a search for the band edges over many further k-points): 20 s on 16 vCPUs (AMD EPYC).", "Together these used 39 vCPU-minutes.", "Of these, the runs added for a study of the band edges with spin–orbit coupling (methods run: r²SCAN, r²SCAN+SOC) used 27 vCPU-minutes.", "A calculation may also rest on runs that weren't added for it."]}}